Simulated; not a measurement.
{"formula": "La2Ga3Ge", "space_group": "Fmmm", "property": "plasma frequency and Fermi velocity", "method": {"name": "r²SCAN", "program": "The DFT code and BoltzTraP2 26.3.1", "known_error": "In our tests on 28 metals, its plasma frequencies missed the measured ones by 13% in the median and were mostly too high, most of all in the magnets Fe and FeSn, at 1.7 and 2.6 times the measured."}, "notes": ["BoltzTraP2 interpolated the bands from 2293 irreducible k-points. The sums over the Fermi surface are at 300 K, without spin–orbit coupling. The plasma frequency is Drude's, unscreened. All electrons are taken to have one mean free path λ, which isn't calculated. Correlations that make electrons heavier are left out."], "values": {"plasma_frequency_eV": 3.36, "rms_fermi_velocity_1e5_m_per_s": 5.3, "resistivity_times_mean_free_path_1e-16_ohm_m2": 24.0, "lowest_plasma_frequency_eV": 2.92, "highest_plasma_frequency_eV": 3.58, "resistivity_times_mean_free_path_along_best_axis_1e-16_ohm_m2": 21.1, "resistivity_times_mean_free_path_along_worst_axis_1e-16_ohm_m2": 30.9}, "structure": {"cell": {"a": 8.517, "b": 8.986, "c": 14.745}, "sites": [["La", "8f", 0.25, 0.25, 0.25], ["La", "8h", 0, 0.2464, 0], ["Ga", "8i", 0, 0, 0.3344], ["Ga", "16n", 0.2477, 0, 0.417], ["Ge", "8i", 0, 0, 0.1672]], "relaxed_in": "r²SCAN", "starting_structure": "a calculated one from the Alexandria database"}, "ground_state": {"method": "r²SCAN", "program": "dft", "energy_above_hull_meV_per_atom": 0, "magnetic_order": "none"}, "notes_on_the_results": {"notes": ["The plasma frequency is 3.58 eV along c, 3.54 along a and 2.92 along b, with a root mean square of 3.36. On their own k-mesh, these sums have 0.36 states per eV and atom at the Fermi level.", "The resistivity times λ is 21.1 × 10⁻¹⁶ Ω m² along c, 22.2 along a and 30.9 along b, with a harmonic mean of 24.0."]}, "run_times": {"this_property": ["r²SCAN single point with band energies, 9 runs (12 atoms, 189 k-points): from 12 s (bands at 54 k-points) to 1.8 min (bands at 2,293 k-points) on 16 vCPUs (AMD EPYC), summing to 6.0 min.", "BoltzTraP2, band interpolation and Boltzmann transport, 5 runs (12 atoms, 6 bands): from 3 s (54 irreducible k-points) to 34 s (2,293 irreducible k-points) on 4 vCPUs (AMD EPYC), summing to 51 s.", "Together these used 1.7 vCPU-hours."]}}